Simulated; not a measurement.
{"formula": "TiFePt14", "space_group": "P4/mmm", "property": "a calculation that gave no result", "of": {"calculation": "magnetocrystalline anisotropy", "settings": {"functional": "r2SCAN", "self-consistent": false}}, "method": {"name": "magnetocrystalline anisotropy, for the crystal as relaxed in r²SCAN", "program": "dft"}, "notes": ["The remaining notes are on the crystal's structure and ground state.", "r²SCAN puts the magnetic metals Cr, Fe and Co too low in energy beside many of their compounds, so one that has been made can seem unstable, most of all where that element is among its competing phases.", "r²SCAN can give a metal moments that are too large, or that the real one lacks, and can choose the wrong order."], "caution": "The crystal's structure or ground state is in some doubt; see the notes after the results.", "structure": {"cell": {"a": 5.532, "c": 7.886}, "sites": [["Ti", "1a", 0, 0, 0], ["Fe", "1c", 0.5, 0.5, 0], ["Pt", "1b", 0, 0, 0.5], ["Pt", "1d", 0.5, 0.5, 0.5], ["Pt", "2e", 0, 0.5, 0.5], ["Pt", "2f", 0, 0.5, 0], ["Pt", "8r", 0.2499, 0.2499, 0.2411]], "relaxed_in": "r²SCAN", "starting_structure": "a calculated one from the Alexandria database"}, "ground_state": {"method": "r²SCAN", "program": "dft", "energy_above_hull_meV_per_atom": 37, "magnetic_order": "ferromagnetic", "kind_of_order_is_decided_in_this_method": false}, "notes_on_the_results": {"notes": ["The anisotropy is not settled, since the finest k-mesh gives K = −0.59 MJ/m³, but only to within about 0.42. Spin–orbit coupling is added to the collinear state by second variation. In r²SCAN the spin moments within atomic spheres are Ti −0.04, Fe 3.56, Pt1 0.04, Pt2 0.06, Pt3 0.12, Pt4 0.22, Pt5 0.17 μB. The net spin moment gives μ₀M = 0.26 T. The finest k-mesh has 6,615 points, with 137 empty bands and a smearing of 0.1 eV.", "The remaining notes are on the crystal's structure and ground state.", "The magnetic order is undecided, since the lowest states are too close to rank with confidence."]}, "run_times": {"this_calculation": ["r²SCAN single point with force-theorem magnetic anisotropy, 3 runs (16 atoms, 245 k-points, spin-polarised): from 1.8 min to 9.9 min (1,960-point k-mesh for the non-self-consistent bands) on 16 vCPUs, summing to 18 min.", "pymatgen, Ewald sums of magnetic dipoles: 1 s on 4 vCPUs (AMD EPYC).", "Together these used 4.7 vCPU-hours."]}}